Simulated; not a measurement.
{"material": "PdIn", "space_group": "Pm-3m (221)", "method": "Plane-wave PAW DFT in our DFT code, on a perfect, fully ordered crystal, which may really be disordered, or stable only at another pressure or temperature. The main method, r²SCAN, relaxed it at 0 K within its space group, and searched its primitive cell for a lower electronic or magnetic state. Its Fermi surface is in r²SCAN, PBEsol, LAK (the meta-GGA of Lebeda, Aschebrock and Kümmel), HSE06 and r²SCAN with spin–orbit coupling, all from that structure and any moments, with no further search. Spin–orbit coupling is left out unless it's named. The interpolated bands were cut into sheets at a row of energies, for a thermal mean at 295 K, and Chambers's formula was summed over the electrons' semiclassical orbits on them, without magnetic breakdown. Except in any section on phonons, the scattering isn't calculated. Every state is assumed to have either the same mean free path λ or the same relaxation time, whose size then cancels from the weak-field Hall coefficient.", "definitions": "The Hall tensor R is that of E = (R B) × J, and is negative for electrons. Its mean is a third of its trace. The Hall density is 1/|eR|, from that mean, and counts the carriers only for a single round pocket. ρλ is the resistivity times an equal path, and its mean is that of the mean conductivity. The Hall mobility is the size of the mean R over the mean resistivity, so in an anisotropic metal it mixes directions. It's left out where the anisotropy is extreme, or puts it above the mobility for every choice of axes. The ballistic conductance is per area of the named plane. x lies along a, y in the plane of a and b, and z at right angles to both.", "tests": "Our tests, as shares of a Hall tensor's largest component (or of 0.5e-10 m³/C, if that is more), for assumed scattering: in the main method, finer meshes and sheets moved about 4,000 metals' tensors at 0 K by a median 0.3%, about one in 100 by over 10%, and the worst by 56%. Our own sum over the triangles stands in for the orbits where the usual sheets failed, where ρλ differs over tenfold between directions, or where the tensors at 0 and 295 K lie very far apart. In PBEsol, VASP with BoltzTraP2 repeated 131 cells of up to 8 atoms within a median 2.5% for equal paths and 5% for equal times, though a tenth were over about 20% off, and the worst 73%. The finer settings moved the mean transverse magnetoresistance at 100 T nm by a median 0.3% of itself and up to 20%, where it's over 0.001%. HSE06's k-mesh is twice as coarse as the others', and neither it nor the phonons' meshes were tested.", "lab_check": "Our Hall coefficients missed their lab check, which was fixed beforehand for equal paths. In 15 nonmagnetic compounds at room temperature, two of them silicides and none an aluminide, the main method's differed from the measured ones by a median 59%, with one sign wrong, and 5 of 14 elements' signs were wrong too. For equal times the compounds' differed by 57%, with no sign wrong. With the phonons' own scattering they differed by 39%, with no sign wrong, in the 14 that gave a value. Most of the measurements are of films or were read off figures, and three doubtful ones were left out. Other studies of three of our worst misses, which we looked for only afterwards, differ from those used by up to tenfold and lie nearer to ours, so these figures may overstate our errors up to twofold.", "series": ["The In–Pd system: Hall coefficients", "Crystals in Pm-3m with 1 In and 1 X in the primitive cell: Hall coefficients", "Crystals in Pm-3m with 1 Pd and 1 X in the primitive cell: Hall coefficients"], "with_the_phonons'_scattering": {"method": "The linearised Boltzmann equation was solved at 295 K, at each functional's own 0 K lattice and without spin–orbit coupling, with harmonic phonons and their couplings from density-functional perturbation theory. It leaves out thermal expansion, anharmonicity, defects and all other scattering. The mean free path is ρλ over the resistivity, averaged over three axes.", "by_method": {"r²SCAN": {"Hall_coefficient_1e-10_m3_C": 0.687, "resistivity_uohm_cm": 10.2, "mean_free_path_nm": 8.86, "Hall_mobility_cm2_V_s": 6.7, "cell_lengths_A": [3.268, 3.268, 3.268]}, "PBEsol": {"Hall_coefficient_1e-10_m3_C": 0.719, "resistivity_uohm_cm": 12.1, "mean_free_path_nm": 7.34, "Hall_mobility_cm2_V_s": 6.0, "cell_lengths_A": [3.247, 3.247, 3.247]}, "RPBE": {"Hall_coefficient_1e-10_m3_C": 0.498, "resistivity_uohm_cm": 18.9, "mean_free_path_nm": 4.82, "Hall_mobility_cm2_V_s": 2.6, "cell_lengths_A": [3.34, 3.34, 3.34]}}, "the_resistivity's_lab_check": "This method missed its lab check. At room temperature the main method differed from the measured phonon-limited resistivities of 10 compounds by a factor of 1.6 on average (7 too low). Studies of one compound can differ by 70%. It differed from 16 less certain values, most of which include defects' resistance, by a factor of 1.9 on average (15 too low)."}, "Hall_coefficient_at_295_K_for_assumed_scattering_1e-10_m3_C": {"r²SCAN": {"equal_mean_free_paths": 0.649, "equal_relaxation_times": 0.458}, "PBEsol": {"equal_mean_free_paths": 0.464, "equal_relaxation_times": 0.439}, "LAK": {"equal_mean_free_paths": 0.682, "equal_relaxation_times": 0.496}, "HSE06": {"equal_mean_free_paths": 0.67, "equal_relaxation_times": 0.45}, "r²SCAN with spin–orbit coupling": {"equal_mean_free_paths": 0.652, "equal_relaxation_times": 0.47}}, "its_mean_for_equal_paths": {"sign": "All 5 methods with a value have it positive, though they share that assumption.", "range_across_methods_1e-10_m3_C": 0.218, "as_percent_of_their_mean_size": 35.0}, "from_that_mean": {"r²SCAN": {"sign": "as of holes", "Hall_density_1e22_per_cm3": 9.62, "Hall_density_per_atom": 1.68, "Hall_mobility_for_each_nm_of_path_cm2_V_s": 0.717}, "PBEsol": {"sign": "as of holes", "Hall_density_1e22_per_cm3": 13.4, "Hall_density_per_atom": 2.35, "Hall_mobility_for_each_nm_of_path_cm2_V_s": 0.522}, "LAK": {"sign": "as of holes", "Hall_density_1e22_per_cm3": 9.15, "Hall_density_per_atom": 1.6, "Hall_mobility_for_each_nm_of_path_cm2_V_s": 0.748}, "HSE06": {"sign": "as of holes", "Hall_density_1e22_per_cm3": 9.32, "Hall_density_per_atom": 1.63, "Hall_mobility_for_each_nm_of_path_cm2_V_s": 0.736}, "r²SCAN with spin–orbit coupling": {"sign": "as of holes", "Hall_density_1e22_per_cm3": 9.57, "Hall_density_per_atom": 1.67, "Hall_mobility_for_each_nm_of_path_cm2_V_s": 0.72}}, "by_band_in_r²SCAN_for_equal_paths": {"about": "The bands near the Fermi level, upwards in energy, but for those with next to no part. Two that a screw axis sticks together on a face of the zone count as one.", "bands": [{"percent_of_the_conductivity": 14.2, "part_of_the_mean_Hall_coefficient_1e-10_m3_C": 0.466}, {"percent_of_the_conductivity": 85.8, "part_of_the_mean_Hall_coefficient_1e-10_m3_C": 0.183}]}, "magnetoresistance": {"about": "The rise of the resistivity in a field, in % and to no finer than 0.001, for equal paths. It depends only on the field times the path. A mean is over fields and currents along x, y and z. These values have no lab check.", "transverse_mean": {"r²SCAN": {"100 T nm": 0.52, "1000 T nm": 15.0}, "PBEsol": {"100 T nm": 0.51, "1000 T nm": 17.0}, "LAK": {"100 T nm": 0.51, "1000 T nm": 15.0}, "HSE06": {"100 T nm": 0.49, "1000 T nm": 15.0}, "r²SCAN with spin–orbit coupling": {"100 T nm": 0.51, "1000 T nm": 15.0}}, "longitudinal_mean": {"r²SCAN": {"100 T nm": 0.14, "1000 T nm": 6.1}, "PBEsol": {"100 T nm": 0.14, "1000 T nm": 5.9}, "LAK": {"100 T nm": 0.14, "1000 T nm": 6.2}, "HSE06": {"100 T nm": 0.14, "1000 T nm": 6.2}, "r²SCAN with spin–orbit coupling": {"100 T nm": 0.14, "1000 T nm": 6.1}}}, "Fermi_surface": {"r²SCAN": {"rho_lambda_1e-16_ohm_m2": 9.05, "mean_speed_1e5_m_s": 11.8, "ballistic_conductance_1e15_S_m2": {"(001)": 0.832, "(110)": 0.817, "(111)": 0.847}}, "PBEsol": {"rho_lambda_1e-16_ohm_m2": 8.89, "mean_speed_1e5_m_s": 10.7, "ballistic_conductance_1e15_S_m2": {"(001)": 0.849, "(110)": 0.834, "(111)": 0.86}}, "LAK": {"rho_lambda_1e-16_ohm_m2": 9.11, "mean_speed_1e5_m_s": 12.2, "ballistic_conductance_1e15_S_m2": {"(001)": 0.823, "(110)": 0.811, "(111)": 0.843}}, "HSE06": {"rho_lambda_1e-16_ohm_m2": 9.1, "mean_speed_1e5_m_s": 13.7, "ballistic_conductance_1e15_S_m2": {"(001)": 0.826, "(110)": 0.811, "(111)": 0.844}}, "r²SCAN with spin–orbit coupling": {"rho_lambda_1e-16_ohm_m2": 9.06, "mean_speed_1e5_m_s": 11.8, "ballistic_conductance_1e15_S_m2": {"(001)": 0.832, "(110)": 0.816, "(111)": 0.846}}}, "at_0_K": {"Hall_coefficient_1e-10_m3_C": {"r²SCAN": {"equal_mean_free_paths": 0.649, "equal_relaxation_times": 0.457}}, "largest_change_of_a_component_with_finer_meshes_and_sheets_in_r²SCAN": {"equal_mean_free_paths": {"1e-10_m3_C": 0.002, "percent_of_the_largest_component": 0.2}, "equal_relaxation_times": {"1e-10_m3_C": 0.001, "percent_of_the_largest_component": 0.2}}}, "copper_calculated_likewise": {"Hall_coefficient_at_295_K_1e-10_m3_C": {"with_the_phonons'_scattering": {"r²SCAN": -0.399, "PBEsol": -0.389, "RPBE": -0.477}, "equal_mean_free_paths": {"r²SCAN": -0.357, "PBEsol": -0.358, "LAK": -0.35, "HSE06": -0.375}, "equal_relaxation_times": {"r²SCAN": -0.452, "PBEsol": -0.453, "LAK": -0.444, "HSE06": -0.472}}, "transverse_magnetoresistance_at_100_T_nm_percent": {"r²SCAN": 0.027, "PBEsol": 0.027, "LAK": 0.027, "HSE06": 0.028}}, "structure_in_r²SCAN": {"conventional_cell": {"lengths_A": [3.2676, 3.2676, 3.2676], "angles_deg": [90.0, 90.0, 90.0]}, "primitive_vectors_A": [[3.2676, 0.0, 0.0], [0.0, 3.2676, 0.0], [0.0, 0.0, 3.2676]], "fractional_sites": [["Pd", 0.0, 0.0, 0.0], ["In", 0.5, 0.5, 0.5]]}, "run_times": ["r²SCAN relaxation of the crystal, with a search for lower electronic states, in our DFT code (2 atoms): 20 s on 32 vCPUs (AMD EPYC 9755).", "r²SCAN Fermi sheets at 295 K, with their orbits in a magnetic field, in our DFT code (2 atoms): 36 s on 16 vCPUs (Intel Xeon).", "r²SCAN Fermi sheets at 0 K, with their orbits in a magnetic field, in our DFT code, 2 runs (2 atoms): 6 to 13 s each on 16 vCPUs (AMD EPYC).", "PBEsol Fermi sheets at 295 K, with their orbits in a magnetic field, in our DFT code (2 atoms): 48 s on 16 vCPUs (AMD EPYC 9755).", "LAK Fermi sheets at 295 K, with their orbits in a magnetic field, in our DFT code (2 atoms): 41 s on 16 vCPUs (Intel Xeon).", "HSE06 Fermi sheets at 295 K, with their orbits in a magnetic field, in our DFT code (2 atoms): 28 s on 16 vCPUs (AMD EPYC).", "r²SCAN with spin–orbit coupling Fermi sheets at 295 K, with their orbits in a magnetic field, in our DFT code (2 atoms): 68 s on 16 vCPUs (Intel Xeon).", "r²SCAN phonons and their Hall coefficient, in our DFT code (2 atoms): 378 s on 32 vCPUs (Intel Xeon).", "PBEsol relaxation of the crystal, with a search for lower electronic states, in our DFT code (2 atoms): 20 s on 32 vCPUs (Intel Xeon).", "PBEsol phonons and their Hall coefficient, in our DFT code (2 atoms): 415 s on 32 vCPUs (AMD EPYC 9755).", "RPBE relaxation of the crystal, with a search for lower electronic states, in our DFT code (2 atoms): 20 s on 32 vCPUs (AMD EPYC 9755).", "RPBE phonons and their Hall coefficient, in our DFT code (2 atoms): 268 s on 32 vCPUs (AMD EPYC 9755)."]}